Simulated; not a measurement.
{"formula": "C20H16CoN6O10", "space_group": "P-1", "property": "relaxed structure and formation energy", "method": {"name": "r²SCAN+rVV10", "program": "dft", "known_error": "On molecular and organic crystals with hydrogen in our tests, none with a Hubbard U, it put 14 formation energies 0.1 eV per atom below their measured enthalpies, and made volumes 5% too small, on average. Its competing phases and elements may have used any of our builds. Put on one zero, their energies agreed within 0.13 meV per atom in nine of ten, but about one magnetic run in fifty ended in another state."}, "notes": ["The hull is built from a list of measured and predicted phases of these elements, in the same method. Most of those were relaxed by a learned potential and then loosely by DFT, which in a few left the potential's cell as it was.", "In our tests the cohesive energies of 22 transition metals missed by 0.4 eV per atom on average, and a compound carries its elements' errors in proportion.", "The formation energy leaves out zero-point energy, which matters with so much hydrogen, and in our tests those of compounds rich in N–H bonds lay 0.06 to 0.19 eV per atom below their measured enthalpies.", "The cohesive energy is relative to free atoms, and not to free molecules.", "An organic compound can lie far above the hull and still keep, since its bonds change only over high barriers.", "The groups are judged by their atoms' distances, and leave out bonds to metals.", "A label such as C1 counts that element's sites, in the structure's order.", "The formation energy is relative to ferromagnetic fcc Co (lower in r²SCAN+rVV10 than its usual form), graphite, O₂ molecules, N₂ molecules and H₂ molecules.", "Our list of phases has no other structure of this formula, so none was compared.", "Without a U, the gap in r²SCAN+rVV10 of a compound with moments on an open d shell can be several times too narrow.", "r²SCAN+rVV10 can choose the wrong magnetic order, or give one to a crystal that really has none."], "caution": "Some of these results are doubtful; see the notes after them.", "structure": {"cell": {"a": 6.735, "b": 8.349, "c": 9.227, "alpha": 83.38, "beta": 85.76, "gamma": 71.95}, "sites": [["Co", "1a", 0, 0, 0], ["C", "2i", 0.1707, 0.6353, 0.0169], ["C", "2i", 0.1802, 0.3123, 0.537], ["C", "2i", 0.191, 0.2945, 0.3887], ["C", "2i", 0.2032, 0.1713, 0.6369], ["C", "2i", 0.2303, 0.0157, 0.5844], ["C", "2i", 0.237, 0.6864, 0.8698], ["C", "2i", 0.2401, 0.0088, 0.4332], ["C", "2i", 0.2501, 0.8639, 0.6833], ["C", "2i", 0.3443, 0.5914, 0.7594], ["C", "2i", 0.4653, 0.4101, 0.7574], ["O", "2i", 0.0637, 0.7459, 0.0933], ["O", "2i", 0.2227, 0.4753, 0.0634], ["O", "2i", 0.2687, 0.0107, 0.0782], ["O", "2i", 0.4474, 0.3131, 0.8721], ["O", "2i", 0.4221, 0.6332, 0.3526], ["N", "2i", 0.1813, 0.8552, 0.8226], ["N", "2i", 0.2234, 0.1443, 0.3377], ["N", "2i", 0.3469, 0.7062, 0.6428], ["H", "2i", 0.158, 0.4357, 0.5728], ["H", "2i", 0.1778, 0.4016, 0.3075], ["H", "2i", 0.2014, 0.1812, 0.7527], ["H", "2i", 0.2624, 0.8903, 0.3867], ["H", "2i", 0.254, 0.0744, 0.1657], ["H", "2i", 0.3163, 0.4005, 0.983], ["H", "2i", 0.378, 0.9021, 0.0971], ["H", "2i", 0.4082, 0.6741, 0.5409]], "relaxed_in": "r²SCAN+rVV10", "before_relaxation": {"source": "a measured one from the Crystallography Open Database", "space_group": "P-1", "cell": {"a": 7.024, "b": 8.877, "c": 9.324, "alpha": 81.6, "beta": 83.29, "gamma": 67.75}, "sites": [["Co", "1a", 0, 0, 0], ["C", "2i", 0.1708, 0.6462, 0.0231], ["C", "2i", 0.1819, 0.2887, 0.5268], ["C", "2i", 0.1915, 0.2721, 0.3809], ["C", "2i", 0.2066, 0.1542, 0.6284], ["C", "2i", 0.2328, 0.0064, 0.5812], ["C", "2i", 0.2331, 0.6929, 0.8714], ["C", "2i", 0.2409, 0.0006, 0.4319], ["C", "2i", 0.2518, 0.8599, 0.6828], ["C", "2i", 0.337, 0.5969, 0.763], ["C", "2i", 0.4435, 0.418, 0.7591], ["O", "2i", 0.0701, 0.7588, 0.0983], ["O", "2i", 0.2229, 0.4944, 0.0692], ["O", "2i", 0.2664, 0.0027, 0.0697], ["O", "2i", 0.4266, 0.327, 0.8758], ["O", "2i", 0.4586, 0.633, 0.3526], ["N", "2i", 0.1824, 0.8561, 0.8222], ["N", "2i", 0.2222, 0.129, 0.3331], ["N", "2i", 0.3452, 0.7055, 0.6444], ["H", "2i", 0.1589, 0.3901, 0.5564], ["H", "2i", 0.1762, 0.3634, 0.3135], ["H", "2i", 0.2057, 0.1628, 0.7268], ["H", "2i", 0.2605, 0.9012, 0.3994], ["H", "2i", 0.2761, 0.062, 0.1302], ["H", "2i", 0.363, 0.3846, 0.9399], ["H", "2i", 0.3637, 0.9099, 0.0822], ["H", "2i", 0.4004, 0.6802, 0.5596]]}}, "values": {"formation_energy_eV_per_atom": -0.445, "energy_above_hull_meV_per_atom": 165, "cohesive_energy_eV_per_atom": 5.23, "band_gap_eV": 1.95, "gap_is_direct": false, "least_direct_gap_eV": 1.98, "density_g_per_cm3": 1.9, "volume_Å3_per_atom": 9.24, "magnetic_order": "ferromagnetic", "kind_of_order_is_decided_in_this_method": false, "net_moment_μB_per_formula_unit": 3.0, "covalent_groups_of_non_metals_per_formula_unit": {"C10H6N3O4": 2, "H2O": 2}, "dimensions_of_bonding": 0, "is_polar": false, "nearest_neighbours_Å": {"O–H": 0.98, "N–H": 1.03, "C–H": 1.08, "C–O": 1.24, "C–N": 1.33, "C–C": 1.38, "Co–O": 2.03}, "neighbours": {"Co": "4 O (2 at 2.03 and 2 at 2.12 Å) and 2 N at 2.21 Å [CoO₄N₂ octahedron, angles 77 to 103°]", "C1 and C10": "2 O at 1.24 to 1.30 Å (122 to 126° apart) and 1 C at 1.46 to 1.48 Å", "C2 and C4": "1 H at 1.08 Å and 2 C at 1.38 to 1.39 Å (C–C–C 118 to 120°)", "C3 and C7": "1 H at 1.08 to 1.09 Å, 1 N at 1.33 to 1.34 Å and 1 C at 1.39 to 1.40 Å (N–C–C 122 to 123°)", "C5": "3 C (1 at 1.39, 1 at 1.40 and 1 at 1.45 Å)", "C6 and C9": "1 N at 1.36 to 1.37 Å and 2 C at 1.38 to 1.48 Å", "C8": "2 N at 1.33 and 1.36 Å and 1 C at 1.45 Å", "O1": "1 C at 1.24 Å and 1 Co at 2.12 Å (C–O–Co 116°)", "O2": "1 H at 1.06 Å and 1 C at 1.30 Å", "O3": "2 H at 0.98 and 1.00 Å (108° apart) and 1 Co at 2.03 Å", "O4": "1 C at 1.28 Å and 1 H at 1.41 Å", "O5": "1 C at 1.24 Å", "N1": "2 C at 1.33 and 1.37 Å (106° apart) and 1 Co at 2.21 Å", "N2": "2 C at 1.33 and 1.34 Å (118° apart)", "N3": "1 H at 1.03 Å and 2 C at 1.36 Å (C–N–C 109°)", "H1, H2, H3 and H4": "1 C at 1.08 to 1.09 Å", "H5": "1 O at 1.00 Å, facing 1 N at 1.73 Å (O–H···N 167°)", "H6": "2 O at 1.06 and 1.41 Å (175° apart)", "H7": "1 O at 0.98 Å, facing 1 O at 1.82 Å (O–H···O 172°)", "H8": "1 N at 1.03 Å, facing 1 O at 1.80 Å (N–H···O 160°)"}, "lowest_mixture_of_other_formulas": [{"formula": "NH4CH2O2N", "space_group": "Ibam", "share_of_atoms": 0.337, "formation_energy_eV_per_atom": -0.731, "structure_is_from": "the Materials Project"}, {"formula": "C", "share_of_atoms": 0.304}, {"formula": "NH4HCO3", "space_group": "Pccn", "share_of_atoms": 0.236, "formation_energy_eV_per_atom": -0.965, "structure_is_from": "the Materials Project"}, {"formula": "CoCO3", "space_group": "R-3c", "share_of_atoms": 0.094, "formation_energy_eV_per_atom": -1.426, "structure_is_from": "the Materials Project"}, {"formula": "N2", "space_group": "P4_2/mnm", "share_of_atoms": 0.028, "formation_energy_eV_per_atom": -0.047, "structure_is_from": "the Materials Project"}], "energy_above_that_mixture_meV_per_atom": 165}, "measured": ["The calculation began from the structure of COD 2231686 (Zhan, Acta Crystallographica E, 2011, doi:10.1107/S1600536811029618)."], "notes_on_the_results": {"notes": ["DFT reaches this structure both by itself and after a learned potential has taken the relaxation's first steps. No distortion of lower symmetry was looked for, except any that an order of spins or orbitals brings, so the crystal may be unstable against one.", "Another state ties with parallel spins, which are shown by convention.", "The lowest orders that were compared lie within 1 meV per magnetic atom of each other, so in this method the crystal would order only below about 10 K, if at all, unless other pairs of spins couple more strongly.", "Its volume ends 8% smaller than in the measured structure from which it began. The calculation leaves out thermal and zero-point expansion.", "The strongest bonds, judged by their lengths, form separate CoC₂₀O₁₀N₆H₁₆ groups, and the shortest contact between those is N–H at 1.73 Å. Between atoms other than H it is O–N at 2.71 Å.", "The magnetic order is undecided, since the lowest states are too close to rank with confidence.", "The band gap is indirect, from the zone-boundary point k = (0.5, 0, 0) to a point near k = (0.24, 0.31, −0.38). Both edges of the gap belong to the minority spin. The least direct gap within one spin lies at a point near k = (0.22, 0.27, −0.33). Here k is in the reciprocal axes of the conventional cell."]}, "run_times": {"relaxation_and_ground_state": ["The learned potential PET-OMat, first guess at the structure, which DFT may not use (53 atoms): 22 s on 4 vCPUs (Intel Xeon).", "r²SCAN+rVV10 single point, 24 runs: from 7 s (53 atoms, 24 k-points, light settings) to 1.9 min (106 atoms, 32 k-points, spin-polarised, light settings) on 16 vCPUs, summing to 12 min.", "r²SCAN+rVV10 relaxation, 11 runs (spin-polarised): from 14 s (53 atoms, 12 k-points, 2 steps) to 2.8 min (53 atoms, 80 k-points, 2 steps) on 16 vCPUs, summing to 12 min.", "r²SCAN+rVV10 single point with band energies, 2 runs (53 atoms, 80 k-points, spin-polarised): 78 s (bands at 46 k-points) and 1.7 min (bands at 108 k-points) on 16 vCPUs (Intel Xeon).", "Together these used 7.2 vCPU-hours."]}}